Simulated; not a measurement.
{"material": "amorphous Si₂₃Ga₈Te₆₉", "family": "selector and phase-change alloys", "design": {"base": "Te", "second": "Si", "second_percent": 23, "third": "Ga", "third_percent": 8, "fourth": null, "fourth_percent": 0}, "nominal_atomic_percent": {"Ga": 8.0, "Si": 23.0, "Te": 69.0}, "method": "One cell of this glass, which learned potentials quenched from the melt and DFT then relaxed. One cell's values scatter about the glass's. The melts were cooled under a load, which was chosen to bring six trial glasses near their measured densities. So fast a quench leaves more disorder than a real glass has, and the composition may really crystallise or unmix. VASP then calculated the cells in r²SCAN+rVV10 at one k-point, without spin. A cell counts as relaxed if no force is over 0.15 eV/Å. A learned potential proposes how the ions follow a strain or a field, and directions in which it slides are pinned. That can leave one cell's modulus a fifth too high. The moduli are Voigt's averages, an upper bound. Neighbours are counted within 0.4 Å of the sum of their covalent radii but not across four-membered rings, and their means are over the atoms. The mean bond length averages each kind of bond's median. The formation energy is from the elements' crystals and molecules, whose runs had their own cutoff and k-meshes, with no correction. The electrons' responses are plain r²SCAN's. The spectrum is of independent electrons on a finer mesh, with the empty bands raised by HSE06's shift. Tauc's line is fitted where α is 100,000 to 400,000 per cm. The index is at 1550 nm, from that spectrum alone. The index leaves out the defects' absorption, below the Tauc gap or under 0.25 eV in r²SCAN. A nearly gapless cell's index can be a fifth from the others'.", "check_against_measurements": {"summary": "Against measurements on chalcogenide films and glasses, this method's mean error, and its root-mean-square error in a change, were: density 3% low and 4% (32 cases, and 1 with no value); Young's modulus 14% low and 20% (32 cases); index 7% high and 11% (18 cases); dielectric constant κ 4% high and 24% (8 cases, and 2 with no value); Tauc gap 22% low and 29% (27 cases). Over amorphous materials of all sorts, they were 1% high and 2% for 50 bond lengths, and 1% high and 13% for 53 coordination numbers. Between like materials the Tauc gap did no better than predicting no change. There were too few cases to judge dielectric constant κ. No formation energy or thermal conductivity was compared.", "properties": {"density": {"bar": "met", "least_change_taken_as_resolved": "10%"}, "Young's modulus": {"bar": "missed, with an error in a change of 20%, against a bar of 13% and 44% for predicting no change", "least_change_taken_as_resolved": "22%"}, "refractive index": {"bar": "missed, with an error in a change of 11%, against a bar of 3.5% and 22% for predicting no change", "least_change_taken_as_resolved": "13%"}, "mean bond length": {"bar": "missed, with an error in a change of 2.7% among films, against a bar of 2% and 22% for predicting no change", "least_change_taken_as_resolved": "4%"}, "mean coordination number": {"bar": "missed, with an error in a change of 13% (15% among films), against a bar of 10% and 69% for predicting no change", "least_change_taken_as_resolved": "17%"}}, "failed": {"Tauc gap, between like materials": "an error in a change of 29%, against a bar of 9% and 24% for predicting no change"}}, "atoms_in_the_cell": {"Ga": 8, "Si": 23, "Te": 69}, "density_g_per_cm3": 4.608, "youngs_modulus_gpa": 16.66, "mean_coordination": 2.72, "mean_bond_length_angstrom": 2.588, "formation_energy_ev_per_atom": -0.041, "static_dielectric_constant": 14.724, "refractive_index": 3.067, "tauc_gap_ev": 0.97, "bulk_modulus_gpa": 14.302, "shear_modulus_gpa": 6.379, "electronic_dielectric_constant": 8.849, "hse06_gap_between_levels_at_gamma_ev": 1.219, "failures": [], "structure_from_the_learned_potential": {"cubic_cell_side_angstrom": 15.254, "positions_angstrom": {"Ga": [[6.087, 0.122, 2.956], [6.739, 14.022, 10.039], [9.595, 0.707, 7.601], [7.986, 12.719, 1.498], [5.862, 14.609, 6.898], [14.259, 0.712, 8.586], [8.626, 6.264, 10.282], [13.909, 11.085, 3.293]], "Si": [[1.829, 12.217, 13.474], [6.606, 3.721, 2.261], [4.624, 4.547, 0.236], [14.839, 13.889, 1.368], [13.654, 6.144, 10.7], [11.569, 8.129, 13.052], [8.954, 12.928, 13.048], [12.316, 13.697, 9.909], [12.53, 8.132, 4.189], [11.946, 4.503, 13.744], [1.694, 14.16, 11.013], [8.985, 9.284, 5.043], [7.854, 2.517, 5.6], [6.324, 10.948, 14.953], [13.77, 2.302, 4.95], [5.656, 4.567, 12.023], [3.383, 13.648, 9.46], [0.282, 14.335, 3.575], [4.671, 6.343, 8.964], [1.254, 6.038, 8.252], [13.78, 2.624, 1.12], [14.672, 7.161, 7.244], [11.023, 12.094, 12.32]], "Te": [[7.565, 1.592, 1.389], [7.829, 4.625, 4.278], [6.555, 9.52, 4.44], [14.101, 13.395, 8.116], [5.838, 13.398, 0.034], [11.686, 10.422, 14.131], [3.018, 10.072, 12.916], [0.264, 9.478, 6.732], [14.044, 7.716, 12.609], [10.702, 6.476, 14.753], [0.506, 11.943, 11.324], [13.642, 8.787, 2.033], [4.075, 3.576, 2.481], [2.894, 14.48, 13.207], [12.608, 12.797, 1.866], [9.874, 1.035, 4.895], [11.296, 2.66, 1.649], [1.143, 7.26, 1.414], [12.683, 14.01, 12.381], [6.849, 5.655, 0.652], [1.041, 11.912, 0.573], [7.536, 10.831, 12.742], [9.086, 8.89, 7.554], [2.213, 0.512, 4.15], [8.091, 2.842, 8.073], [2.632, 8.282, 5.648], [13.297, 15.156, 4.525], [4.53, 12.535, 5.892], [8.11, 15.029, 11.947], [13.87, 6.142, 5.057], [8.943, 6.067, 7.66], [2.754, 5.902, 14.573], [8.005, 10.089, 1.359], [5.003, 6.968, 12.644], [14.881, 2.808, 7.151], [2.564, 4.412, 6.749], [11.502, 3.462, 5.122], [12.716, 7.444, 8.753], [15.147, 3.367, 3.109], [0.41, 1.047, 10.777], [10.809, 2.309, 14.21], [4.813, 0.484, 9.084], [5.105, 12.004, 10.296], [2.179, 12.892, 7.401], [0.508, 4.807, 10.326], [14.804, 0.65, 15.109], [4.981, 5.871, 6.505], [6.206, 10.479, 7.11], [2.732, 8.881, 2.976], [2.705, 7.92, 9.111], [9.78, 13.852, 15.243], [6.364, 7.781, 10.199], [10.137, 7.428, 3.766], [11.873, 4.42, 11.225], [4.339, 4.056, 9.943], [4.898, 2.81, 13.672], [10.08, 8.341, 11.041], [11.55, 0.857, 9.375], [5.568, 1.451, 5.263], [10.945, 11.588, 9.825], [8.153, 4.237, 11.791], [7.687, 13.536, 3.945], [3.836, 14.336, 2.17], [8.2, 13.708, 7.76], [4.357, 9.446, 15.229], [0.855, 12.001, 4.29], [10.182, 11.449, 4.65], [14.325, 4.425, 14.655], [12.608, 10.298, 5.615]]}}, "structure_relaxed_by_dft": {"cubic_cell_side_angstrom": 15.336, "positions_angstrom": {"Ga": [[6.059, 0.097, 2.93], [6.825, 14.073, 10.067], [9.649, 0.655, 7.599], [8.138, 12.91, 1.437], [5.949, 14.664, 6.919], [14.432, 0.616, 8.448], [8.702, 6.292, 10.382], [13.951, 11.096, 3.395]], "Si": [[1.79, 12.222, 13.549], [6.588, 3.749, 2.303], [4.559, 4.622, 0.256], [14.815, 13.876, 1.335], [13.647, 6.219, 10.76], [11.666, 8.198, 13.154], [9.084, 13.07, 13.089], [12.448, 13.76, 9.864], [12.572, 8.118, 4.331], [11.938, 4.555, 13.826], [1.695, 14.149, 10.99], [9.011, 9.252, 5.177], [7.854, 2.51, 5.641], [6.488, 11.062, 15.065], [13.827, 2.257, 4.898], [5.697, 4.644, 12.091], [3.438, 13.68, 9.479], [0.22, 14.379, 3.499], [4.669, 6.499, 9.068], [1.205, 6.199, 8.352], [13.783, 2.55, 1.053], [14.723, 7.353, 7.38], [11.127, 12.194, 12.361]], "Te": [[7.551, 1.633, 1.41], [7.774, 4.642, 4.344], [6.573, 9.353, 4.596], [14.237, 13.366, 8.099], [5.941, 13.506, 15.311], [11.806, 10.512, 14.172], [3.103, 10.118, 13.126], [0.21, 9.651, 6.802], [14.134, 7.685, 12.736], [10.797, 6.578, 14.882], [0.581, 11.892, 11.327], [13.694, 8.769, 2.178], [4.055, 3.587, 2.488], [2.793, 14.507, 13.233], [12.602, 12.739, 1.911], [9.912, 1.052, 4.925], [11.322, 2.615, 1.609], [1.258, 7.333, 1.544], [12.81, 14.093, 12.335], [6.805, 5.701, 0.704], [0.903, 11.89, 0.517], [7.656, 10.974, 12.819], [9.148, 8.913, 7.689], [2.147, 0.525, 3.958], [8.145, 2.782, 8.125], [2.613, 8.452, 5.77], [13.263, 15.228, 4.328], [4.632, 12.576, 5.887], [8.218, 15.138, 11.928], [13.914, 6.165, 5.301], [9.025, 6.089, 7.776], [2.733, 6.092, 14.75], [8.209, 10.277, 1.373], [5.138, 7.052, 12.728], [0.123, 2.337, 6.808], [2.577, 4.625, 6.823], [11.596, 3.372, 5.507], [12.802, 7.756, 8.935], [14.987, 3.535, 3.033], [0.392, 0.945, 10.711], [10.702, 2.409, 14.282], [4.881, 0.428, 9.113], [5.189, 12.041, 10.295], [2.285, 12.938, 7.37], [0.273, 4.76, 10.196], [14.762, 0.553, 15.148], [4.928, 6.161, 6.568], [6.172, 10.502, 7.167], [2.818, 9.029, 3.101], [2.66, 8.004, 9.372], [9.927, 14.066, 15.246], [6.434, 7.883, 10.319], [10.18, 7.362, 3.965], [11.875, 4.485, 11.292], [4.481, 4.144, 9.938], [4.816, 2.92, 13.716], [10.152, 8.378, 11.164], [11.729, 0.845, 9.226], [5.582, 1.4, 5.289], [11.02, 11.687, 9.864], [8.185, 4.291, 11.917], [7.783, 13.684, 3.888], [3.839, 14.381, 2.08], [8.273, 13.721, 7.782], [4.551, 9.532, 0.07], [0.836, 12.068, 4.284], [10.19, 11.414, 4.709], [14.338, 4.32, 14.637], [12.616, 10.32, 5.734]]}}, "run_times": ["melt and quench on a learned NEP in LAMMPS, and an anneal on PET-MAD-S 1.6, 6 runs (100 atoms): 1,196 to 1,543 s each on 4 vCPUs (AMD EPYC).", "r²SCAN+rVV10 relaxation in VASP, 6 runs (100 atoms): 792 to 2,487 s each on 16 vCPUs (AMD EPYC, Intel Xeon).", "r²SCAN response to a field in VASP, 3 runs (100 atoms): 2,881 to 4,164 s each on 16 vCPUs (AMD EPYC).", "r²SCAN+rVV10 force constants in VASP, 3 runs (100 atoms): 898 to 2,870 s each on 16 vCPUs (AMD EPYC, Intel Xeon).", "r²SCAN+rVV10 elastic constants in VASP, 6 runs (100 atoms): 800 to 1,750 s each on 16 vCPUs (AMD EPYC, Intel Xeon).", "HSE06 levels in VASP, 4 runs (100 atoms): 238 to 302 s each on 16 vCPUs (AMD EPYC).", "r²SCAN optical spectrum in VASP, 4 runs (100 atoms): 557 to 1,440 s each on 16 vCPUs (AMD EPYC).", "r²SCAN response to a field in VASP, with no result: 167 s on 16 vCPUs (AMD EPYC)."]}